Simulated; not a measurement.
{"formula": "ScTe", "space_group": "P6_3/mmc", "property": "phonon-limited electrical resistivity", "method": {"name": "Harmonic phonons and their coupling to the electrons by linear response in PBEsol, with spin–orbit coupling, and then the Boltzmann equation, whose result our own script scales to the converged plasma energy", "program": "dft", "known_error": "In our tests on 16 heavy metals it gave 0.6 to 1.3 times the measured resistivities, and typically 0.85 times."}, "notes": ["The mesh of phonons stands for a supercell 14 Å wide. The electrons' smearing of 0.4 eV, with which the phonons were calculated, can hide a weak charge-density wave. For the sums over the Fermi surface, the phonons and their coupling were interpolated onto a much denser mesh.", "The resistivity that is given without an axis is the inverse of the conductivity's mean over directions, the mean free path is a mean too, and the plasma energy a root mean square.", "Spin fluctuations are left out, and if they are strong here they would add to the resistivity.", "In our tests on 19 superconductors, which were without spin–orbit coupling, λ in PBEsol missed the value inferred from experiment by a factor of 1.4 on average.", "It's in PBEsol since we don't run r²SCAN's linear response with spin–orbit coupling.", "The remaining notes are on the crystal's structure and ground state.", "A real form can lie above another if it is made at high pressure or temperature. DFT can also misrank two forms, as r²SCAN puts rutile above anatase, and hcp Co above bcc."], "caution": "Some of these results are doubtful; see the notes after them.", "values": {"resistivity_300K_microohm_cm": 69, "resistivity_by_axis_300K_microohm_cm": {"a": 58, "c": 110}, "resistivity_rise_300K_percent_per_K": 0.36, "resistivity_77K_microohm_cm": 11, "resistivity_of_8nm_wire_along_best_of_three_axes_300K_microohm_cm": 84, "current_weighted_mean_free_path_300K_nm": 5.4, "drude_lifetime_300K_fs": 14, "electronic_thermal_conductivity_by_wiedemann_franz_300K_W_per_m_K": 11, "plasma_energy_eV": 2.2, "plasma_energy_by_axis_eV": {"a": 2.5, "c": 1.7}, "root_mean_square_fermi_speed_1e6_m_per_s": 0.28, "states_of_both_spins_at_fermi_level_per_eV_per_atom": 0.58, "electron_phonon_coupling_lambda": 0.29, "transport_electron_phonon_coupling": 0.33, "phonon_energy_below_which_half_of_the_transport_coupling_lies_meV": 16, "phonon_energy_below_which_half_of_the_resistivity_at_77K_lies_meV": 11}, "structure": {"cell": {"a": 4.132, "c": 13.735}, "sites": [["Sc", "4f", "1/3", "2/3", 0.6192], ["Te", "2a", 0, 0, 0], ["Te", "2c", "1/3", "2/3", 0.25]], "relaxed_in": "r²SCAN", "starting_structure": "a measured one from the Crystallography Open Database"}, "ground_state": {"method": "r²SCAN", "program": "dft", "energy_above_hull_meV_per_atom": 19, "magnetic_order": "none"}, "notes_on_the_results": {"notes": ["The values aren't for the structure given, but for the one to which it relaxes again in PBEsol without spin–orbit coupling, where its volume is 4.1% smaller.", "In μΩ cm, the resistivity is 1207 times the transport coupling, λ_tr, over the square of the plasma energy in eV, times 0.96 for how fully 300 K excites the phonons, and times 0.88 for the rest: the current favours the states that scatter least, and the bands change within kT of the Fermi level. The rise with temperature and the value at 77 K are by Ziman's formula, which at 77 K lay 10 to 80% above the full Boltzmann equation in our tests.", "The wire is a square one along a, the best of three directions at right angles, whose walls scatter every electron diffusely. Wires in other directions may differ: in our two tests on cubic metals, they gave up to 7% more in NiAl, and about twice as much in ReO₃.", "The mean free path isn't scaled to the converged plasma energy, and its convergence with the mesh for the Fermi surface wasn't checked. With an eighth of the points on the mesh for the Fermi surface, the resistivity comes out within 1%, and the wire's differs by under 1%. The full mesh's density of states is within 3% of the converged one. There were 2 runs, in which the phonons' mesh, the k-points and the Fermi surface's mesh stood for supercells of the following widths. At 12, 37 and 98 Å, the softest phonons depended much on their interpolation, and λ was 0.29. The run at 14, 27 and 109 Å gave this result. At q = (0, 0, 0.5) and q = (0.5, 0, 0.5) in the reciprocal axes of the cell that is given, where a distortion would double the primitive cell, the phonons are merely interpolated, so an instability there could be missed.", "The remaining notes are on the crystal's structure and ground state.", "The crystal lies 19 meV per atom above another structure of this formula, one from the Materials Project in space group P6_3/mmc too but with its atoms arranged differently."]}, "run_times": {"this_property": ["PBEsol single point, 2 runs (8 atoms): 5 s (72 k-points) and 10 s (576 k-points) on 4 vCPUs (AMD EPYC).", "PBEsol relaxation (8 atoms, 243 k-points, 5 steps): 12 s on 4 vCPUs (AMD EPYC).", "PBEsol+SOC DFPT electron–phonon coupling with its ground state, Boltzmann resistivity and Eliashberg equations, 2 runs (8 atoms): 33 min (128 k-points, 16-point q-mesh, 8,192-point fine k- and q-mesh) and 66 min (243 k-points, 9-point q-mesh, 4,608-point fine k- and q-mesh) on 60 vCPUs (Intel Xeon).", "Together these used 100 vCPU-hours."]}}